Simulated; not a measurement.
{"formula": "InAl2Br8", "space_group": "C2/m", "property": "band gap", "method": {"name": "HSE06, without phonons or spin–orbit coupling", "program": "dft", "known_error": "We have no test on such magnets, and in our tests on 44 magnetic insulators of 3d metals HSE06 missed the measured gap by 0.7 eV on average."}, "notes": ["Whether the gap is direct is judged in the zone of the magnetic cell, which is twice as large as the crystal's primitive cell and folds its bands.", "HSE06 with spin–orbit coupling isn't set up here for magnets.", "Spin–orbit coupling, which is left out, may change this gap.", "The remaining notes are on the crystal's structure and ground state.", "r²SCAN+rVV10 can choose the wrong magnetic order, or give one to a crystal that really has none."], "caution": "The crystal's structure or ground state is in some doubt; see the notes after the results.", "structure": {"cell": {"a": 13.689, "b": 8.071, "c": 6.524, "beta": 95.81}, "sites": [["In", "2a", 0, 0, 0], ["Al", "4i", 0.1852, 0, 0.634], ["Br", "4i", 0.1812, 0, 0.2759], ["Br", "4i", 0.3449, 0, 0.7641], ["Br", "8j", 0.0978, 0.2281, 0.7412]], "relaxed_in": "r²SCAN+rVV10", "starting_structure": "a calculated one from the Alexandria database"}, "values": {"band_gap_eV": 0.91, "gap_type": "indirect", "least_direct_gap_eV": 0.99, "band_gap_with_spin_orbit_eV": null, "sizes_of_the_largest_moments_within_atomic_spheres_μB": {"In": 0.34}}, "ground_state": {"method": "r²SCAN+rVV10", "program": "dft", "energy_above_hull_meV_per_atom": 66, "band_gap_eV": 0.44, "magnetic_order": "antiferromagnetic"}, "notes_on_the_results": {"notes": ["The remaining notes are on the crystal's structure and ground state.", "The crystal's relaxation moved far from the starting structure."]}, "run_times": {"this_property": ["HSE06 single point with band energies (22 atoms, 16 k-points, bands at 4 k-points, spin-polarised): 33 s on 32 vCPUs (Intel Xeon)."]}}